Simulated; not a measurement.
{"formula": "NiPt3Ga", "space_group": "Cmcm", "property": "plasma frequency and Fermi velocity", "method": {"name": "r²SCAN", "program": "The DFT code and BoltzTraP2 26.3.1", "known_error": "In our tests on 28 metals, its plasma frequencies missed the measured ones by 13% in the median and were mostly too high, most of all in the magnets Fe and FeSn, at 1.7 and 2.6 times the measured."}, "notes": ["BoltzTraP2 interpolated the bands from 1692 irreducible k-points. The sums over the Fermi surface are at 300 K, without spin–orbit coupling. The plasma frequency is Drude's, unscreened. All electrons are taken to have one mean free path λ, which isn't calculated. Correlations that make electrons heavier are left out.", "These are the figures of the magnetic order that is given, and can change much with that order.", "The remaining notes are on the crystal's structure and ground state.", "r²SCAN can give a metal moments that are too large, or that the real one lacks, and can choose the wrong order."], "structure": {"cell": {"a": 3.939, "b": 18.175, "c": 3.934}, "sites": [["Ni", "4c", 0, 0.1521, 0.25], ["Pt", "4c", 0, 0.558, 0.25], ["Pt", "4c", 0, 0.7495, 0.25], ["Pt", "4c", 0, 0.9438, 0.25], ["Ga", "4c", 0, 0.3491, 0.25]], "relaxed_in": "r²SCAN", "starting_structure": "a calculated one from the Alexandria database"}, "values": {"plasma_frequency_eV": 4.88, "rms_fermi_velocity_1e5_m_per_s": 4.7, "resistivity_times_mean_free_path_1e-16_ohm_m2": 12.3, "lowest_plasma_frequency_eV": 4.27, "highest_plasma_frequency_eV": 5.26, "resistivity_times_mean_free_path_along_best_axis_1e-16_ohm_m2": 10.4, "resistivity_times_mean_free_path_along_worst_axis_1e-16_ohm_m2": 19.3, "spin_polarisation_of_current_percent": 59}, "ground_state": {"method": "r²SCAN", "program": "dft", "energy_above_hull_meV_per_atom": 5, "magnetic_order": "ferromagnetic"}, "notes_on_the_results": {"notes": ["The plasma frequency is 5.26 eV along a, 5.05 along c and 4.27 along b, with a root mean square of 4.88.", "The resistivity times λ is 10.4 × 10⁻¹⁶ Ω m² along c, 10.5 along a and 19.3 along b, with a harmonic mean of 12.3.", "The mean plasma frequency is 4.34 eV for the majority spin and 2.22 eV for the minority spin, which add in squares. In these sums the two spins have 0.19 and 0.39 states per eV and atom, with root-mean-square velocities of 7.39 and 2.60 × 10⁵ m/s. With one relaxation time, the current's spin polarisation is 59%, in favour of the majority spin."]}, "run_times": {"this_property": ["r²SCAN single point with band energies, 11 runs (10 atoms, 1,536 k-points, spin-polarised): from 37 s (bands at 108 k-points) to 61 s (bands at 320 k-points) on 16 vCPUs (AMD EPYC), summing to 8.9 min.", "BoltzTraP2, band interpolation and Boltzmann transport, 4 runs (10 atoms, 17 bands): from 17 s (108 irreducible k-points) to 36 s (1,692 irreducible k-points) on 4 vCPUs (AMD EPYC), summing to 98 s.", "Together these used 2.5 vCPU-hours."]}}